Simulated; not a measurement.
{"material": "amorphous Si₀.₇Ca₀.₃O₁.₀₃N₀.₄₄ on GaN", "family": "amorphous insulators on GaN and silicon carbide", "design": {"channel": "GaN", "host": "Si", "guest": "Ca", "share": 0.3, "nitrogen": 0.3}, "what": "one periodic stack of amorphous Si₀.₇Ca₀.₃O₁.₀₃N₀.₄₄ and GaN(0001), with two interfaces", "formula": "Ca15Ga120H18N144O58Si35", "method": "Quenched from the melt with the learned potential PET-MAD, and partly relaxed in r²SCAN with the channel's inner planes held. The barriers use this stack's line-up, HSE06 edges for the channel, and dielectric-dependent PBE0 edges for the vibrating glass. The channel is two mirrored halves, whose backs are capped with hydrogen and face each other across a gap.", "check_against_measurements": {"summary": "Barriers for holes were compared with 18 photoemission values from three groups, mostly of simple oxides on GaN. A change of insulator within one group's values was 0.63 eV off, against 1.03 eV for predicting no change, but among the metal oxides alone it was hardly better than predicting no change. Barriers for electrons failed the same check (1.6 eV off, no better than no change), and oxynitrides, the interface's own dipole and the other properties are unchecked.", "properties": {"barrier for holes": {"bar": "missed, with an error in a change of 0.63 eV, where 0.5 was allowed and predicting no change gives 1.03", "least_change_taken_as_resolved": "0.65 eV"}}, "failed": {"barrier for electrons": "an error in a change of 1.63 eV, against a bar of 0.50 and 1.60 for predicting no change"}}, "known_limit": "Against 12 measured cases on GaN and SiC, ten of this method's conduction edges were within about 0.8 eV, as often high as low. MgO's was about 3 eV too low, and that of an oxide of Al and Ti 1.5 eV too high. So a change in the barrier for electrons between insulators was no better than predicting none.", "caveats": ["By our own rule, a cell is partly crystallised if its cations' strongest Bragg peak is over half a perfect crystal's. Glassy ones have 0.15 to 0.4 of it, and some lie between.", "The hybrid's gaps of these glasses can miss those of real films by about 2 eV either way. Silica's is 9.9 eV against a measured 8.9 (Afanas'ev and Stesmans, 2000), and MgO's barriers on GaN are 2.3 eV for holes and 0.1 for electrons, against a measured 1.2 and 2.8 (Supardan and colleagues, 2019)."], "against_photoemission": "This very pair wasn't compared. In the check's SiO₂ on GaN, the barrier for holes is within 0.1 eV of the median of 2 series of measurements (whose values span 1.2 eV). Nitrogen moves the valence edge, and this design may miss by another amount.", "quench_ps": 13.8, "partly_crystallised": false, "strongest_bragg_peak_of_the_cations": 0.166, "barriers_ev": {"electrons": 2.107, "holes": 1.127}, "r2scan_gap_at_one_k_point_ev": 1.284, "largest_force_left_ev_angstrom": 0.109, "structure_from_learned_potential": {"lattice_angstrom": [[9.567, 5.524, 0.0], [-9.567, 5.524, 0.0], [0.0, 0.0, 47.93]], "sites_fractional": [["Ga", 0.9883, 0.4936, 0.5848], ["Ga", 0.1608, 0.8291, 0.5779], ["Ga", 0.9935, 0.9957, 0.5888], ["Ga", 0.1651, 0.3339, 0.5897], ["Ga", 0.3351, 0.6748, 0.5882], ["Ga", 0.3274, 0.1632, 0.5812], ["Ga", 0.496, 0.4956, 0.5823], ["Ga", 0.6666, 0.8316, 0.5839], ["Ga", 0.5005, 0.9987, 0.5868], ["Ga", 0.658, 0.3298, 0.583], ["Ga", 0.8271, 0.6603, 0.5837], ["Ga", 0.8296, 0.1667, 0.5864], ["N", 0.1607, 0.6607, 0.5727], ["N", 0.3313, 0.9942, 0.5716], ["N", 0.1579, 0.1634, 0.573], ["N", 0.3301, 0.504, 0.5734], ["N", 0.5007, 0.8349, 0.572], ["N", 0.4948, 0.3296, 0.5692], ["N", 0.6629, 0.6632, 0.5704], ["N", 0.8324, 0.002, 0.5726], ["N", 0.6625, 0.1648, 0.5718], ["N", 0.826, 0.4947, 0.5704], ["N", 0.9948, 0.8306, 0.5713], ["N", 0.997, 0.3316, 0.5732], ["Ga", 0.1665, 0.6638, 0.5308], ["Ga", 0.3353, 0.0004, 0.5302], ["Ga", 0.1636, 0.1666, 0.532], ["Ga", 0.3317, 0.5002, 0.5322], ["Ga", 0.5, 0.8333, 0.5315], ["Ga", 0.5003, 0.3337, 0.5295], ["Ga", 0.666, 0.6664, 0.5304], ["Ga", 0.8337, 0.0009, 0.5318], ["Ga", 0.6667, 0.166, 0.5312], ["Ga", 0.8327, 0.4995, 0.5303], ["Ga", 0.9977, 0.8338, 0.5304], ["Ga", 0.9999, 0.3323, 0.5321], ["N", 0.0, 0.5, 0.5179], ["N", 0.1667, 0.8333, 0.5179], ["N", 0.0, 0.0, 0.5179], ["N", 0.1667, 0.3333, 0.5179], ["N", 0.3333, 0.6667, 0.5179], ["N", 0.3333, 0.1667, 0.5179], ["N", 0.5, 0.5, 0.5179], ["N", 0.6667, 0.8333, 0.5179], ["N", 0.5, 0.0, 0.5179], ["N", 0.6667, 0.3333, 0.5179], ["N", 0.8333, 0.6667, 0.5179], ["N", 0.8333, 0.1667, 0.5179], ["Ga", 0.0, 0.5, 0.477], ["Ga", 0.1667, 0.8333, 0.477], ["Ga", 0.0, 0.0, 0.477], ["Ga", 0.1667, 0.3333, 0.477], ["Ga", 0.3333, 0.6667, 0.477], ["Ga", 0.3333, 0.1667, 0.477], ["Ga", 0.5, 0.5, 0.477], ["Ga", 0.6667, 0.8333, 0.477], ["Ga", 0.5, 0.0, 0.477], ["Ga", 0.6667, 0.3333, 0.477], ["Ga", 0.8333, 0.6667, 0.477], ["Ga", 0.8333, 0.1667, 0.477], ["N", 0.1667, 0.6667, 0.4637], ["N", 0.3333, 1.0, 0.4637], ["N", 0.1667, 0.1667, 0.4637], ["N", 0.3333, 0.5, 0.4637], ["N", 0.5, 0.8333, 0.4637], ["N", 0.5, 0.3333, 0.4637], ["N", 0.6667, 0.6667, 0.4637], ["N", 0.8333, 1.0, 0.4637], ["N", 0.6667, 0.1667, 0.4637], ["N", 0.8333, 0.5, 0.4637], ["N", 0.0, 0.8333, 0.4637], ["N", 1.0, 0.3333, 0.4637], ["Ga", 0.1667, 0.6667, 0.4228], ["Ga", 0.3333, 1.0, 0.4228], ["Ga", 0.1667, 0.1667, 0.4228], ["Ga", 0.3333, 0.5, 0.4228], ["Ga", 0.5, 0.8333, 0.4228], ["Ga", 0.5, 0.3333, 0.4228], ["Ga", 0.6667, 0.6667, 0.4228], ["Ga", 0.8333, 1.0, 0.4228], ["Ga", 0.6667, 0.1667, 0.4228], ["Ga", 0.8333, 0.5, 0.4228], ["Ga", 0.0, 0.8333, 0.4228], ["Ga", 1.0, 0.3333, 0.4228], ["N", 0.0, 0.5, 0.4095], ["N", 0.1667, 0.8333, 0.4095], ["N", 0.0, 0.0, 0.4095], ["N", 0.1667, 0.3333, 0.4095], ["N", 0.3333, 0.6667, 0.4095], ["N", 0.3333, 0.1667, 0.4095], ["N", 0.5, 0.5, 0.4095], ["N", 0.6667, 0.8333, 0.4095], ["N", 0.5, 0.0, 0.4095], ["N", 0.6667, 0.3333, 0.4095], ["N", 0.8333, 0.6667, 0.4095], ["N", 0.8333, 0.1667, 0.4095], ["Ga", 0.0, 0.5, 0.3686], ["Ga", 0.1667, 0.8333, 0.3686], ["Ga", 0.0, 0.0, 0.3686], ["Ga", 0.1667, 0.3333, 0.3686], ["Ga", 0.3333, 0.6667, 0.3686], ["Ga", 0.3333, 0.1667, 0.3686], ["Ga", 0.5, 0.5, 0.3686], ["Ga", 0.6667, 0.8333, 0.3686], ["Ga", 0.5, 0.0, 0.3686], ["Ga", 0.6667, 0.3333, 0.3686], ["Ga", 0.8333, 0.6667, 0.3686], ["Ga", 0.8333, 0.1667, 0.3686], ["N", 0.1667, 0.6667, 0.3553], ["N", 0.3333, 1.0, 0.3553], ["N", 0.1667, 0.1667, 0.3553], ["N", 0.3333, 0.5, 0.3553], ["N", 0.5, 0.8333, 0.3553], ["N", 0.5, 0.3333, 0.3553], ["N", 0.6667, 0.6667, 0.3553], ["N", 0.8333, 1.0, 0.3553], ["N", 0.6667, 0.1667, 0.3553], ["N", 0.8333, 0.5, 0.3553], ["N", 0.0, 0.8333, 0.3553], ["N", 1.0, 0.3333, 0.3553], ["H", 0.3333, 1.0, 0.334], ["H", 0.1667, 0.1667, 0.334], ["H", 0.3333, 0.5, 0.334], ["H", 0.5, 0.8333, 0.334], ["H", 0.6667, 0.6667, 0.334], ["H", 0.6667, 0.1667, 0.334], ["H", 0.8333, 0.5, 0.334], ["H", 0.0, 0.8333, 0.334], ["H", 1.0, 0.3333, 0.334], ["Ga", 0.0223, 0.5104, 0.9981], ["Ga", 0.1612, 0.828, 0.0023], ["Ga", 0.0061, 0.0006, 0.9968], ["Ga", 0.1635, 0.3304, 0.0021], ["Ga", 0.3228, 0.6393, 0.9943], ["Ga", 0.3402, 0.1747, 0.9999], ["Ga", 0.4919, 0.508, 0.9991], ["Ga", 0.6691, 0.838, 0.998], ["Ga", 0.4929, 0.9931, 0.9998], ["Ga", 0.6663, 0.3285, 0.0008], ["Ga", 0.8288, 0.6652, 0.0028], ["Ga", 0.8401, 0.1761, 0.9989], ["N", 0.1782, 0.6738, 0.0145], ["N", 0.3298, 0.0019, 0.0129], ["N", 0.1675, 0.1643, 0.0132], ["N", 0.3255, 0.4906, 0.0154], ["N", 0.4959, 0.8261, 0.0106], ["N", 0.5052, 0.3432, 0.0133], ["N", 0.6657, 0.6702, 0.0139], ["N", 0.839, 0.0053, 0.0105], ["N", 0.6653, 0.1607, 0.0128], ["N", 0.8414, 0.501, 0.0107], ["N", 0.9938, 0.8337, 0.014], ["N", 0.0, 0.3346, 0.0149], ["Ga", 0.169, 0.6667, 0.0541], ["Ga", 0.3332, 0.0005, 0.054], ["Ga", 0.1666, 0.1661, 0.0539], ["Ga", 0.3324, 0.4999, 0.0548], ["Ga", 0.4982, 0.8306, 0.0524], ["Ga", 0.5004, 0.3354, 0.0539], ["Ga", 0.6657, 0.6672, 0.0543], ["Ga", 0.8345, 0.0008, 0.0527], ["Ga", 0.6668, 0.1651, 0.0538], ["Ga", 0.8357, 0.4999, 0.0534], ["Ga", 0.9994, 0.8345, 0.0546], ["Ga", 0.0, 0.3335, 0.0546], ["N", 0.0, 0.5, 0.0675], ["N", 0.1667, 0.8333, 0.0675], ["N", 0.0, 0.0, 0.0675], ["N", 0.1667, 0.3333, 0.0675], ["N", 0.3333, 0.6667, 0.0675], ["N", 0.3333, 0.1667, 0.0675], ["N", 0.5, 0.5, 0.0675], ["N", 0.6667, 0.8333, 0.0675], ["N", 0.5, 0.0, 0.0675], ["N", 0.6667, 0.3333, 0.0675], ["N", 0.8333, 0.6667, 0.0675], ["N", 0.8333, 0.1667, 0.0675], ["Ga", 0.0, 0.5, 0.1084], ["Ga", 0.1667, 0.8333, 0.1084], ["Ga", 0.0, 0.0, 0.1084], ["Ga", 0.1667, 0.3333, 0.1084], ["Ga", 0.3333, 0.6667, 0.1084], ["Ga", 0.3333, 0.1667, 0.1084], ["Ga", 0.5, 0.5, 0.1084], ["Ga", 0.6667, 0.8333, 0.1084], ["Ga", 0.5, 0.0, 0.1084], ["Ga", 0.6667, 0.3333, 0.1084], ["Ga", 0.8333, 0.6667, 0.1084], ["Ga", 0.8333, 0.1667, 0.1084], ["N", 0.1667, 0.6667, 0.1217], ["N", 0.3333, 1.0, 0.1217], ["N", 0.1667, 0.1667, 0.1217], ["N", 0.3333, 0.5, 0.1217], ["N", 0.5, 0.8333, 0.1217], ["N", 0.5, 0.3333, 0.1217], ["N", 0.6667, 0.6667, 0.1217], ["N", 0.8333, 1.0, 0.1217], ["N", 0.6667, 0.1667, 0.1217], ["N", 0.8333, 0.5, 0.1217], ["N", 0.0, 0.8333, 0.1217], ["N", 1.0, 0.3333, 0.1217], ["Ga", 0.1667, 0.6667, 0.1626], ["Ga", 0.3333, 1.0, 0.1626], ["Ga", 0.1667, 0.1667, 0.1626], ["Ga", 0.3333, 0.5, 0.1626], ["Ga", 0.5, 0.8333, 0.1626], ["Ga", 0.5, 0.3333, 0.1626], ["Ga", 0.6667, 0.6667, 0.1626], ["Ga", 0.8333, 1.0, 0.1626], ["Ga", 0.6667, 0.1667, 0.1626], ["Ga", 0.8333, 0.5, 0.1626], ["Ga", 0.0, 0.8333, 0.1626], ["Ga", 1.0, 0.3333, 0.1626], ["N", 0.0, 0.5, 0.1759], ["N", 0.1667, 0.8333, 0.1759], ["N", 0.0, 0.0, 0.1759], ["N", 0.1667, 0.3333, 0.1759], ["N", 0.3333, 0.6667, 0.1759], ["N", 0.3333, 0.1667, 0.1759], ["N", 0.5, 0.5, 0.1759], ["N", 0.6667, 0.8333, 0.1759], ["N", 0.5, 0.0, 0.1759], ["N", 0.6667, 0.3333, 0.1759], ["N", 0.8333, 0.6667, 0.1759], ["N", 0.8333, 0.1667, 0.1759], ["Ga", 0.0, 0.5, 0.2167], ["Ga", 0.1667, 0.8333, 0.2167], ["Ga", 0.0, 0.0, 0.2167], ["Ga", 0.1667, 0.3333, 0.2167], ["Ga", 0.3333, 0.6667, 0.2167], ["Ga", 0.3333, 0.1667, 0.2167], ["Ga", 0.5, 0.5, 0.2167], ["Ga", 0.6667, 0.8333, 0.2167], ["Ga", 0.5, 0.0, 0.2167], ["Ga", 0.6667, 0.3333, 0.2167], ["Ga", 0.8333, 0.6667, 0.2167], ["Ga", 0.8333, 0.1667, 0.2167], ["N", 0.1667, 0.6667, 0.2301], ["N", 0.3333, 1.0, 0.2301], ["N", 0.1667, 0.1667, 0.2301], ["N", 0.3333, 0.5, 0.2301], ["N", 0.5, 0.8333, 0.2301], ["N", 0.5, 0.3333, 0.2301], ["N", 0.6667, 0.6667, 0.2301], ["N", 0.8333, 1.0, 0.2301], ["N", 0.6667, 0.1667, 0.2301], ["N", 0.8333, 0.5, 0.2301], ["N", 0.0, 0.8333, 0.2301], ["N", 1.0, 0.3333, 0.2301], ["H", 0.3333, 1.0, 0.2514], ["H", 0.1667, 0.1667, 0.2514], ["H", 0.3333, 0.5, 0.2514], ["H", 0.5, 0.8333, 0.2514], ["H", 0.6667, 0.6667, 0.2514], ["H", 0.6667, 0.1667, 0.2514], ["H", 0.8333, 0.5, 0.2514], ["H", 0.0, 0.8333, 0.2514], ["H", 1.0, 0.3333, 0.2514], ["Ca", 0.215, 0.6058, 0.8362], ["O", 0.0606, 0.426, 0.6883], ["Si", 0.0491, 0.3641, 0.9497], ["O", 0.7044, 0.8404, 0.9585], ["Ca", 0.3389, 0.1712, 0.8802], ["O", 0.1991, 0.1873, 0.9134], ["O", 0.5907, 0.6519, 0.9145], ["O", 0.8091, 0.4869, 0.6698], ["N", 0.021, 0.3655, 0.9154], ["O", 0.7979, 0.0266, 0.7156], ["O", 0.3273, 0.6786, 0.7267], ["Si", 0.0718, 0.486, 0.8906], ["O", 0.5253, 0.9326, 0.7567], ["Si", 0.8226, 0.7954, 0.6354], ["N", 0.1897, 0.3121, 0.7824], ["O", 0.9449, 0.4904, 0.6232], ["O", 0.0307, 0.0774, 0.6908], ["Si", 0.4063, 0.8765, 0.7804], ["Si", 0.1985, 0.1789, 0.9468], ["O", 0.4262, 0.8614, 0.914], ["O", 0.4693, 0.9944, 0.962], ["Si", 0.0367, 0.239, 0.7644], ["O", 0.0845, 0.0191, 0.8693], ["N", 0.7904, 0.2033, 0.8336], ["Si", 0.0951, 0.8817, 0.9446], ["N", 0.5017, 0.2206, 0.8375], ["Ca", 0.7394, 0.6536, 0.7076], ["O", 0.8916, 0.2383, 0.9613], ["O", 0.8382, 0.6485, 0.7965], ["O", 0.6324, 0.6003, 0.7607], ["N", 0.9678, 0.9491, 0.627], ["N", 0.4577, 0.5925, 0.9656], ["O", 0.9975, 0.4219, 0.8594], ["N", 0.5198, 0.0183, 0.6271], ["O", 0.9796, 0.8037, 0.919], ["O", 0.3552, 0.2927, 0.7204], ["N", 0.4421, 0.8543, 0.6805], ["O", 0.3524, 0.1714, 0.6187], ["O", 0.897, 0.4282, 0.7951], ["Ca", 0.824, 0.0265, 0.6666], ["O", 0.6855, 0.2059, 0.6706], ["N", 0.1409, 0.0655, 0.8131], ["O", 0.6067, 0.3562, 0.7039], ["Si", 0.4025, 0.9683, 0.9314], ["Si", 0.6139, 0.6775, 0.9498], ["O", 0.4554, 0.6314, 0.8406], ["N", 0.0654, 0.0121, 0.9569], ["N", 0.5783, 0.4101, 0.9224], ["O", 0.8915, 0.0226, 0.8344], ["Si", 0.6148, 0.5319, 0.8978], ["O", 0.0579, 0.6724, 0.8191], ["O", 0.7981, 0.1739, 0.6252], ["O", 0.8791, 0.8504, 0.7285], ["Ca", 0.1174, 0.863, 0.7929], ["O", 0.0573, 0.583, 0.7324], ["N", 0.8723, 0.1885, 0.7763], ["N", 0.4002, 0.2866, 0.6663], ["O", 0.8696, 0.5326, 0.9338], ["Si", 0.6774, 0.6223, 0.7934], ["O", 0.8034, 0.0654, 0.8826], ["Si", 0.4236, 0.7041, 0.6989], ["Si", 0.0398, 0.0388, 0.8397], ["O", 0.638, 0.2145, 0.7882], ["Si", 0.2087, 0.7183, 0.7342], ["Ca", 0.703, 0.1389, 0.7418], ["Ca", 0.5066, 0.6311, 0.6464], ["Ca", 0.1997, 0.33, 0.6954], ["O", 0.3884, 0.2346, 0.7888], ["O", 0.0345, 0.6175, 0.8926], ["N", 0.5291, 0.45, 0.8675], ["Si", 0.2474, 0.2352, 0.8042], ["Si", 0.921, 0.6429, 0.908], ["N", 0.8278, 0.3455, 0.7181], ["Si", 0.8095, 0.4973, 0.6357], ["Si", 0.6107, 0.3938, 0.8411], ["N", 0.6475, 0.3279, 0.6256], ["O", 0.1501, 0.2896, 0.9601], ["O", 0.4822, 0.1354, 0.9185], ["Si", 0.454, 0.4846, 0.8395], ["O", 0.6602, 0.7599, 0.8018], ["O", 0.7827, 0.615, 0.8904], ["N", 0.6511, 0.3164, 0.9616], ["Si", 0.4003, 0.8682, 0.6445], ["Ca", 0.3422, 0.6402, 0.9245], ["O", 0.2425, 0.9403, 0.9282], ["N", 0.4073, 0.7645, 0.803], ["Si", 0.6594, 0.1754, 0.6369], ["Ca", 0.7596, 0.1937, 0.9195], ["Si", 0.0005, 0.4243, 0.719], ["O", 0.0738, 0.3514, 0.7373], ["O", 0.2172, 0.8322, 0.7114], ["Ca", 0.6666, 0.8321, 0.75], ["O", 0.4945, 0.4574, 0.6205], ["N", 0.3445, 0.7197, 0.6265], ["Ca", 0.409, 0.4112, 0.7591], ["O", 0.7419, 0.304, 0.8846], ["O", 0.083, 0.7699, 0.9669], ["Si", 0.4386, 0.2552, 0.698], ["N", 0.7859, 0.4584, 0.8395], ["O", 0.2355, 0.5679, 0.8824], ["N", 0.1384, 0.5192, 0.9669], ["N", 0.3545, 0.2132, 0.9603], ["Si", 0.4841, 0.1693, 0.8042], ["O", 0.3855, 0.0013, 0.7958], ["O", 0.4095, 0.0907, 0.7007], ["O", 0.2809, 0.9157, 0.6578], ["Si", 0.8048, 0.2545, 0.7989], ["Si", 0.8246, 0.3403, 0.8565], ["Si", 0.939, 0.013, 0.7203], ["N", 0.5725, 0.4904, 0.8153], ["Ca", 0.1457, 0.5157, 0.6478], ["Si", 0.5411, 0.7766, 0.8208], ["O", 0.3038, 0.343, 0.8329], ["Si", 0.7404, 0.3473, 0.6911], ["O", 0.6281, 0.915, 0.8397], ["O", 0.5671, 0.7148, 0.7091], ["Si", 0.5002, 0.2561, 0.9419], ["Si", 0.8981, 0.5547, 0.8134], ["Si", 0.7734, 0.0538, 0.8497], ["Si", 0.3422, 0.9301, 0.6903], ["Ca", 0.1719, 0.0615, 0.6532], ["O", 0.3442, 0.5684, 0.6788], ["O", 0.7736, 0.7779, 0.6676], ["O", 0.6849, 0.8053, 0.6215], ["O", 0.1642, 0.3493, 0.6268], ["Ca", 0.959, 0.0182, 0.9072], ["O", 0.2451, 0.7963, 0.7643], ["O", 0.0296, 0.1049, 0.747], ["N", 0.8125, 0.6422, 0.6233], ["Si", 0.4697, 0.3117, 0.6347], ["O", 0.7215, 0.6125, 0.9605], ["Si", 0.7149, 0.4725, 0.946]]}, "structure_after_r2scan": {"lattice_angstrom": [[9.567, 5.524, 0.0], [-9.567, 5.524, 0.0], [0.0, 0.0, 47.93]], "sites_fractional": [["Ga", 0.9913, 0.4946, 0.5847], ["Ga", 0.1636, 0.8283, 0.5796], ["Ga", 0.9947, 0.9949, 0.5889], ["Ga", 0.1656, 0.3303, 0.5902], ["Ga", 0.3347, 0.6783, 0.589], ["Ga", 0.3307, 0.1643, 0.5816], ["Ga", 0.4975, 0.4981, 0.5829], ["Ga", 0.6677, 0.8303, 0.5858], ["Ga", 0.5023, 0.9994, 0.5876], ["Ga", 0.6605, 0.331, 0.5831], ["Ga", 0.8292, 0.6606, 0.5839], ["Ga", 0.8309, 0.1664, 0.5868], ["N", 0.1608, 0.6599, 0.5719], ["N", 0.3334, 0.9949, 0.572], ["N", 0.1604, 0.1623, 0.573], ["N", 0.33, 0.5042, 0.5743], ["N", 0.5034, 0.8354, 0.5728], ["N", 0.4973, 0.3316, 0.5695], ["N", 0.665, 0.6646, 0.5708], ["N", 0.8322, 0.0009, 0.5732], ["N", 0.6644, 0.1657, 0.572], ["N", 0.8279, 0.4951, 0.5705], ["N", 0.9974, 0.8306, 0.5716], ["N", 0.9986, 0.331, 0.5735], ["Ga", 0.1664, 0.6642, 0.5309], ["Ga", 0.3351, 0.0, 0.5306], ["Ga", 0.164, 0.1664, 0.5321], ["Ga", 0.3314, 0.5005, 0.5327], ["Ga", 0.5006, 0.8334, 0.532], ["Ga", 0.5005, 0.334, 0.5297], ["Ga", 0.6663, 0.6669, 0.5307], ["Ga", 0.8333, 0.0004, 0.5321], ["Ga", 0.6668, 0.166, 0.5314], ["Ga", 0.8329, 0.4996, 0.5304], ["Ga", 0.9987, 0.8339, 0.5308], ["Ga", 0.0002, 0.3323, 0.5323], ["N", 0.0, 0.5, 0.5179], ["N", 0.1667, 0.8333, 0.5179], ["N", 0.0, 0.0, 0.5179], ["N", 0.1667, 0.3333, 0.5179], ["N", 0.3333, 0.6667, 0.5179], ["N", 0.3333, 0.1667, 0.5179], ["N", 0.5, 0.5, 0.5179], ["N", 0.6667, 0.8333, 0.5179], ["N", 0.5, 0.0, 0.5179], ["N", 0.6667, 0.3333, 0.5179], ["N", 0.8333, 0.6667, 0.5179], ["N", 0.8333, 0.1667, 0.5179], ["Ga", 0.0, 0.5, 0.477], ["Ga", 0.1667, 0.8333, 0.477], ["Ga", 0.0, 0.0, 0.477], ["Ga", 0.1667, 0.3333, 0.477], ["Ga", 0.3333, 0.6667, 0.477], ["Ga", 0.3333, 0.1667, 0.477], ["Ga", 0.5, 0.5, 0.477], ["Ga", 0.6667, 0.8333, 0.477], ["Ga", 0.5, 0.0, 0.477], ["Ga", 0.6667, 0.3333, 0.477], ["Ga", 0.8333, 0.6667, 0.477], ["Ga", 0.8333, 0.1667, 0.477], ["N", 0.1667, 0.6667, 0.4637], ["N", 0.3333, 1.0, 0.4637], ["N", 0.1667, 0.1667, 0.4637], ["N", 0.3333, 0.5, 0.4637], ["N", 0.5, 0.8333, 0.4637], ["N", 0.5, 0.3333, 0.4637], ["N", 0.6667, 0.6667, 0.4637], ["N", 0.8333, 1.0, 0.4637], ["N", 0.6667, 0.1667, 0.4637], ["N", 0.8333, 0.5, 0.4637], ["N", 0.0, 0.8333, 0.4637], ["N", 1.0, 0.3333, 0.4637], ["Ga", 0.1667, 0.6667, 0.4228], ["Ga", 0.3333, 1.0, 0.4228], ["Ga", 0.1667, 0.1667, 0.4228], ["Ga", 0.3333, 0.5, 0.4228], ["Ga", 0.5, 0.8333, 0.4228], ["Ga", 0.5, 0.3333, 0.4228], ["Ga", 0.6667, 0.6667, 0.4228], ["Ga", 0.8333, 1.0, 0.4228], ["Ga", 0.6667, 0.1667, 0.4228], ["Ga", 0.8333, 0.5, 0.4228], ["Ga", 0.0, 0.8333, 0.4228], ["Ga", 1.0, 0.3333, 0.4228], ["N", 0.0, 0.5, 0.4095], ["N", 0.1667, 0.8333, 0.4095], ["N", 0.0, 0.0, 0.4095], ["N", 0.1667, 0.3333, 0.4095], ["N", 0.3333, 0.6667, 0.4095], ["N", 0.3333, 0.1667, 0.4095], ["N", 0.5, 0.5, 0.4095], ["N", 0.6667, 0.8333, 0.4095], ["N", 0.5, 0.0, 0.4095], ["N", 0.6667, 0.3333, 0.4095], ["N", 0.8333, 0.6667, 0.4095], ["N", 0.8333, 0.1667, 0.4095], ["Ga", 0.0, 0.5, 0.3686], ["Ga", 0.1667, 0.8333, 0.3686], ["Ga", 0.0, 0.0, 0.3686], ["Ga", 0.1667, 0.3333, 0.3686], ["Ga", 0.3333, 0.6667, 0.3686], ["Ga", 0.3333, 0.1667, 0.3686], ["Ga", 0.5, 0.5, 0.3686], ["Ga", 0.6667, 0.8333, 0.3686], ["Ga", 0.5, 0.0, 0.3686], ["Ga", 0.6667, 0.3333, 0.3686], ["Ga", 0.8333, 0.6667, 0.3686], ["Ga", 0.8333, 0.1667, 0.3686], ["N", 0.1667, 0.6667, 0.3553], ["N", 0.3333, 1.0, 0.3553], ["N", 0.1667, 0.1667, 0.3553], ["N", 0.3333, 0.5, 0.3553], ["N", 0.5, 0.8333, 0.3553], ["N", 0.5, 0.3333, 0.3553], ["N", 0.6667, 0.6667, 0.3553], ["N", 0.8333, 1.0, 0.3553], ["N", 0.6667, 0.1667, 0.3553], ["N", 0.8333, 0.5, 0.3553], ["N", 0.0, 0.8333, 0.3553], ["N", 1.0, 0.3333, 0.3553], ["H", 0.3333, 1.0, 0.334], ["H", 0.1667, 0.1667, 0.334], ["H", 0.3333, 0.5, 0.334], ["H", 0.5, 0.8333, 0.334], ["H", 0.6667, 0.6667, 0.334], ["H", 0.6667, 0.1667, 0.334], ["H", 0.8333, 0.5, 0.334], ["H", 0.0, 0.8333, 0.334], ["H", 1.0, 0.3333, 0.334], ["Ga", 0.0235, 0.5095, 0.9991], ["Ga", 0.1653, 0.8301, 0.0024], ["Ga", 0.0094, 0.0015, 0.9966], ["Ga", 0.1656, 0.3314, 0.0022], ["Ga", 0.3217, 0.6389, 0.9946], ["Ga", 0.3435, 0.176, 0.0002], ["Ga", 0.4944, 0.5094, 0.9993], ["Ga", 0.6707, 0.8379, 0.9984], ["Ga", 0.4942, 0.9935, 0.0001], ["Ga", 0.6686, 0.3295, 0.0014], ["Ga", 0.8292, 0.6651, 0.0029], ["Ga", 0.8421, 0.176, 0.9992], ["N", 0.1787, 0.6745, 0.015], ["N", 0.3324, 0.0034, 0.0134], ["N", 0.17, 0.1653, 0.0132], ["N", 0.3278, 0.4917, 0.0155], ["N", 0.497, 0.8261, 0.0107], ["N", 0.5078, 0.3445, 0.0136], ["N", 0.6675, 0.6709, 0.0143], ["N", 0.8416, 0.0056, 0.0106], ["N", 0.6672, 0.1607, 0.0129], ["N", 0.8431, 0.5018, 0.0112], ["N", 0.9961, 0.8337, 0.0134], ["N", 0.0016, 0.3341, 0.0153], ["Ga", 0.1691, 0.6672, 0.0544], ["Ga", 0.3335, 0.0008, 0.0541], ["Ga", 0.1669, 0.1662, 0.0538], ["Ga", 0.3326, 0.5, 0.0549], ["Ga", 0.4983, 0.8306, 0.0524], ["Ga", 0.5006, 0.3357, 0.054], ["Ga", 0.6657, 0.6672, 0.0544], ["Ga", 0.835, 0.0009, 0.0527], ["Ga", 0.667, 0.165, 0.0539], ["Ga", 0.8359, 0.5003, 0.0536], ["Ga", 0.9996, 0.8345, 0.0542], ["Ga", 0.0002, 0.3335, 0.0549], ["N", 0.0, 0.5, 0.0675], ["N", 0.1667, 0.8333, 0.0675], ["N", 0.0, 0.0, 0.0675], ["N", 0.1667, 0.3333, 0.0675], ["N", 0.3333, 0.6667, 0.0675], ["N", 0.3333, 0.1667, 0.0675], ["N", 0.5, 0.5, 0.0675], ["N", 0.6667, 0.8333, 0.0675], ["N", 0.5, 0.0, 0.0675], ["N", 0.6667, 0.3333, 0.0675], ["N", 0.8333, 0.6667, 0.0675], ["N", 0.8333, 0.1667, 0.0675], ["Ga", 0.0, 0.5, 0.1084], ["Ga", 0.1667, 0.8333, 0.1084], ["Ga", 0.0, 0.0, 0.1084], ["Ga", 0.1667, 0.3333, 0.1084], ["Ga", 0.3333, 0.6667, 0.1084], ["Ga", 0.3333, 0.1667, 0.1084], ["Ga", 0.5, 0.5, 0.1084], ["Ga", 0.6667, 0.8333, 0.1084], ["Ga", 0.5, 0.0, 0.1084], ["Ga", 0.6667, 0.3333, 0.1084], ["Ga", 0.8333, 0.6667, 0.1084], ["Ga", 0.8333, 0.1667, 0.1084], ["N", 0.1667, 0.6667, 0.1217], ["N", 0.3333, 1.0, 0.1217], ["N", 0.1667, 0.1667, 0.1217], ["N", 0.3333, 0.5, 0.1217], ["N", 0.5, 0.8333, 0.1217], ["N", 0.5, 0.3333, 0.1217], ["N", 0.6667, 0.6667, 0.1217], ["N", 0.8333, 1.0, 0.1217], ["N", 0.6667, 0.1667, 0.1217], ["N", 0.8333, 0.5, 0.1217], ["N", 0.0, 0.8333, 0.1217], ["N", 1.0, 0.3333, 0.1217], ["Ga", 0.1667, 0.6667, 0.1626], ["Ga", 0.3333, 1.0, 0.1626], ["Ga", 0.1667, 0.1667, 0.1626], ["Ga", 0.3333, 0.5, 0.1626], ["Ga", 0.5, 0.8333, 0.1626], ["Ga", 0.5, 0.3333, 0.1626], ["Ga", 0.6667, 0.6667, 0.1626], ["Ga", 0.8333, 1.0, 0.1626], ["Ga", 0.6667, 0.1667, 0.1626], ["Ga", 0.8333, 0.5, 0.1626], ["Ga", 0.0, 0.8333, 0.1626], ["Ga", 1.0, 0.3333, 0.1626], ["N", 0.0, 0.5, 0.1759], ["N", 0.1667, 0.8333, 0.1759], ["N", 0.0, 0.0, 0.1759], ["N", 0.1667, 0.3333, 0.1759], ["N", 0.3333, 0.6667, 0.1759], ["N", 0.3333, 0.1667, 0.1759], ["N", 0.5, 0.5, 0.1759], ["N", 0.6667, 0.8333, 0.1759], ["N", 0.5, 0.0, 0.1759], ["N", 0.6667, 0.3333, 0.1759], ["N", 0.8333, 0.6667, 0.1759], ["N", 0.8333, 0.1667, 0.1759], ["Ga", 0.0, 0.5, 0.2167], ["Ga", 0.1667, 0.8333, 0.2167], ["Ga", 0.0, 0.0, 0.2167], ["Ga", 0.1667, 0.3333, 0.2167], ["Ga", 0.3333, 0.6667, 0.2167], ["Ga", 0.3333, 0.1667, 0.2167], ["Ga", 0.5, 0.5, 0.2167], ["Ga", 0.6667, 0.8333, 0.2167], ["Ga", 0.5, 0.0, 0.2167], ["Ga", 0.6667, 0.3333, 0.2167], ["Ga", 0.8333, 0.6667, 0.2167], ["Ga", 0.8333, 0.1667, 0.2167], ["N", 0.1667, 0.6667, 0.2301], ["N", 0.3333, 1.0, 0.2301], ["N", 0.1667, 0.1667, 0.2301], ["N", 0.3333, 0.5, 0.2301], ["N", 0.5, 0.8333, 0.2301], ["N", 0.5, 0.3333, 0.2301], ["N", 0.6667, 0.6667, 0.2301], ["N", 0.8333, 1.0, 0.2301], ["N", 0.6667, 0.1667, 0.2301], ["N", 0.8333, 0.5, 0.2301], ["N", 0.0, 0.8333, 0.2301], ["N", 1.0, 0.3333, 0.2301], ["H", 0.3333, 1.0, 0.2514], ["H", 0.1667, 0.1667, 0.2514], ["H", 0.3333, 0.5, 0.2514], ["H", 0.5, 0.8333, 0.2514], ["H", 0.6667, 0.6667, 0.2514], ["H", 0.6667, 0.1667, 0.2514], ["H", 0.8333, 0.5, 0.2514], ["H", 0.0, 0.8333, 0.2514], ["H", 1.0, 0.3333, 0.2514], ["Ca", 0.2229, 0.6016, 0.8358], ["O", 0.0734, 0.4411, 0.6896], ["Si", 0.0566, 0.3652, 0.9502], ["O", 0.7106, 0.8404, 0.9593], ["Ca", 0.3474, 0.1705, 0.8803], ["O", 0.2113, 0.1947, 0.9135], ["O", 0.6012, 0.6546, 0.9149], ["O", 0.8203, 0.4934, 0.6697], ["N", 0.0304, 0.3683, 0.9161], ["O", 0.8011, 0.0347, 0.7149], ["O", 0.3335, 0.687, 0.7257], ["Si", 0.0808, 0.487, 0.8908], ["O", 0.538, 0.9385, 0.7583], ["Si", 0.8315, 0.7974, 0.636], ["N", 0.2008, 0.3169, 0.7824], ["O", 0.9523, 0.4899, 0.6233], ["O", 0.0328, 0.0889, 0.6893], ["Si", 0.4173, 0.8799, 0.7815], ["Si", 0.2081, 0.183, 0.9468], ["O", 0.4353, 0.8643, 0.9147], ["O", 0.465, 0.9939, 0.9626], ["Si", 0.0484, 0.2543, 0.7643], ["O", 0.0942, 0.0243, 0.8698], ["N", 0.7984, 0.2061, 0.8341], ["Si", 0.1077, 0.8884, 0.9437], ["N", 0.5113, 0.2234, 0.8381], ["Ca", 0.7637, 0.665, 0.7103], ["O", 0.8985, 0.238, 0.9617], ["O", 0.8498, 0.6548, 0.7979], ["O", 0.6487, 0.6113, 0.7611], ["N", 0.9707, 0.9537, 0.6273], ["N", 0.4646, 0.5924, 0.9657], ["O", 0.0061, 0.4219, 0.8599], ["N", 0.5237, 0.0234, 0.6277], ["O", 0.9882, 0.8052, 0.9191], ["O", 0.3678, 0.3041, 0.7208], ["N", 0.442, 0.8615, 0.6803], ["O", 0.3615, 0.1803, 0.6191], ["O", 0.9065, 0.4324, 0.7961], ["Ca", 0.827, 0.031, 0.665], ["O", 0.6925, 0.2135, 0.6711], ["N", 0.1522, 0.0694, 0.8138], ["O", 0.6202, 0.3714, 0.7043], ["Si", 0.4093, 0.972, 0.9311], ["Si", 0.6213, 0.678, 0.9502], ["O", 0.4661, 0.6345, 0.8417], ["N", 0.0749, 0.0158, 0.9566], ["N", 0.587, 0.4137, 0.9229], ["O", 0.9012, 0.0272, 0.8351], ["Si", 0.6239, 0.5341, 0.8979], ["O", 0.0682, 0.6743, 0.8208], ["O", 0.8013, 0.1749, 0.6258], ["O", 0.8908, 0.8683, 0.7294], ["Ca", 0.1327, 0.8659, 0.7948], ["O", 0.0636, 0.6033, 0.7318], ["N", 0.8826, 0.1945, 0.7764], ["N", 0.4191, 0.3079, 0.6665], ["O", 0.8794, 0.5368, 0.9347], ["Si", 0.6897, 0.6292, 0.7941], ["O", 0.8135, 0.0712, 0.8831], ["Si", 0.4281, 0.7127, 0.6976], ["Si", 0.0491, 0.0429, 0.8401], ["O", 0.6472, 0.2187, 0.7888], ["Si", 0.2198, 0.7321, 0.7342], ["Ca", 0.7106, 0.1474, 0.742], ["Ca", 0.5432, 0.6204, 0.6544], ["Ca", 0.2, 0.3364, 0.7004], ["O", 0.398, 0.2366, 0.7894], ["O", 0.0447, 0.6184, 0.8935], ["N", 0.5383, 0.4526, 0.8678], ["Si", 0.2565, 0.2382, 0.8042], ["Si", 0.9306, 0.6445, 0.9084], ["N", 0.8368, 0.3571, 0.7188], ["Si", 0.8198, 0.5009, 0.6355], ["Si", 0.6202, 0.3964, 0.8413], ["N", 0.656, 0.3333, 0.6258], ["O", 0.1571, 0.2907, 0.9605], ["O", 0.495, 0.1397, 0.919], ["Si", 0.4631, 0.487, 0.8397], ["O", 0.6712, 0.7648, 0.8031], ["O", 0.7919, 0.6153, 0.891], ["N", 0.6584, 0.3192, 0.9623], ["Si", 0.3948, 0.8759, 0.6447], ["Ca", 0.3567, 0.643, 0.9236], ["O", 0.2521, 0.9505, 0.9257], ["N", 0.4167, 0.7682, 0.8045], ["Si", 0.6636, 0.1793, 0.6374], ["Ca", 0.7675, 0.1965, 0.9197], ["Si", 0.0098, 0.4425, 0.7197], ["O", 0.0861, 0.3799, 0.7401], ["O", 0.2334, 0.8554, 0.7137], ["Ca", 0.6731, 0.8375, 0.7492], ["O", 0.504, 0.4648, 0.6206], ["N", 0.3204, 0.7302, 0.6256], ["Ca", 0.4274, 0.4153, 0.7602], ["O", 0.7522, 0.3083, 0.8852], ["O", 0.1082, 0.7825, 0.966], ["Si", 0.4526, 0.2694, 0.6981], ["N", 0.7956, 0.4626, 0.8405], ["O", 0.2444, 0.568, 0.8824], ["N", 0.1433, 0.5162, 0.9689], ["N", 0.3629, 0.2165, 0.9607], ["Si", 0.4938, 0.1721, 0.8049], ["O", 0.3952, 0.0035, 0.7971], ["O", 0.4272, 0.1076, 0.7015], ["O", 0.2876, 0.9357, 0.659], ["Si", 0.8139, 0.2583, 0.7992], ["Si", 0.8332, 0.343, 0.8569], ["Si", 0.9452, 0.0272, 0.7191], ["N", 0.5827, 0.4948, 0.8155], ["Ca", 0.1553, 0.5095, 0.6476], ["Si", 0.5513, 0.7799, 0.8221], ["O", 0.3127, 0.3464, 0.8329], ["Si", 0.7506, 0.3565, 0.6912], ["O", 0.6368, 0.9163, 0.8415], ["O", 0.5723, 0.7197, 0.7074], ["Si", 0.5088, 0.2592, 0.9423], ["Si", 0.9082, 0.5585, 0.8144], ["Si", 0.7823, 0.0579, 0.8502], ["Si", 0.3515, 0.9463, 0.6907], ["Ca", 0.1762, 0.0971, 0.6509], ["O", 0.3523, 0.5774, 0.6772], ["O", 0.7872, 0.7752, 0.6686], ["O", 0.6864, 0.8011, 0.6236], ["O", 0.1593, 0.3239, 0.6277], ["Ca", 0.9718, 0.0292, 0.9071], ["O", 0.257, 0.7986, 0.7655], ["O", 0.0472, 0.134, 0.743], ["N", 0.8213, 0.6451, 0.6235], ["Si", 0.4812, 0.3199, 0.6345], ["O", 0.7296, 0.6141, 0.9614], ["Si", 0.7236, 0.4748, 0.9464]]}, "definitions": "The barrier for holes is the channel's valence edge less the insulator's, and that for electrons is the insulator's conduction edge less the channel's. By our own rule, the glass's valence edge passes over one filled level for every 20 anions, which in oxides usually puts it 0.2 to 0.7 eV under the highest, and with nitrogen can put it further. Its conduction edge passes over up to as many empty levels that are spread over fewer than ten atoms.", "run_times": ["r²SCAN and HSE06 on the channel's crystal (4 atoms): 11 s on 16 vCPUs (Intel Xeon).", "melt, quench and vibrations of the glass with PET-MAD, 6 runs (124 atoms): 1,446 to 1,558 s each on 4 vCPUs (Intel Xeon).", "r²SCAN relaxation of the glass in the DFT code, 6 runs (124 atoms): 259 to 602 s each on 16 vCPUs (Intel Xeon).", "levels of the glass in the DFT code, once with HSE06 and twice with dielectric-dependent PBE0, 6 runs (124 atoms): 374 to 1,084 s each on 16 vCPUs (Intel Xeon).", "melt and quench of the insulator on the channel with PET-MAD, 10 runs (300 atoms): 548 to 1,594 s each on 16 vCPUs (AMD EPYC, Intel Xeon).", "r²SCAN relaxation of the stack in the DFT code, 10 runs (390 atoms): 411 to 1,501 s each on 16 vCPUs (Intel Xeon)."]}